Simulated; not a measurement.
{"formula": "PrRu2P2", "space_group": "I4/mmm", "property": "surface energy and work function", "of": {"face": "(0 0 1)", "termination": "half a plane of Pr, with P at 1.51 Å beneath it as cut"}, "method": {"name": "r²SCAN on a slab", "program": "our DFT code", "known_error": "In our r²SCAN tests, work functions were 0.2 eV too low on average and up to 0.7 (37 faces of 16 crystals), and five elements' mean surface energies within 21% of measurement; compounds' are untested."}, "notes": ["The surface stress is rough: in our test on one face of a metal, it went from 0.8 to 1.9 N/m with the mesh and the thickness.", "The cut leaves half of one plane on each side, and a face that ends in a whole plane can have very different values.", "The cut breaks 24.7 Pr–P (3.22 Å) and 24.7 Pr–Ru (3.34 Å) bonds per nm², for the two new faces together.", "The slab is bare and stoichiometric. A learned potential (PET-OMat) chose its cut and starting positions, from which r²SCAN relaxed it. A reconstruction may have been missed, and no other thickness was tried.", "The remaining notes are on the crystal's structure and ground state.", "Pr is calculated as trivalent, with its 4f electrons held in the core, so their moment and levels are left out. Its PAW file is pslibrary's, regenerated with an added f projector that was set by agreement with VASP."], "structure": {"cell": {"a": 4.025, "c": 10.658}, "sites": [["Pr", "2a", 0, 0, 0], ["Ru", "4d", 0, 0.5, 0.25], ["P", "4e", 0, 0, 0.3582]], "relaxed_in": "r²SCAN", "starting_structure": "a calculated one from the Materials Project", "slab": {"atoms": 30, "thickness_A": 16.0, "surface_cell": {"a": 4.03, "b": 8.05, "gamma": 90.0}}}, "values": {"surface_energy_J_per_m2": 1.09, "work_function_eV": 2.21, "tensile_surface_stress_averaged_over_directions_N_per_m": 0.5, "outer_atoms_move_out_from_slab_middle_A": {"Pr": -0.39}}, "ground_state": {"method": "r²SCAN", "program": "our DFT code", "energy_above_hull_meV_per_atom": 0, "magnetic_order_without_4f_moments": "none"}, "notes_on_the_results": {"notes": ["Another cut of this face gives 1.1 J/m², as the mean of its two sides."]}, "run_times": {"this_property": ["The learned potential PET-OMat, first guess at the structure, which DFT may not use (5 atoms): 10 s on 4 vCPUs (Intel Xeon).", "The learned potential PET-OMat, screening and relaxations of candidate slabs, 3 runs (at most 112 atoms): from 32 s (1 face) to 90 s (12 faces) on 16 vCPUs, summing to 2.6 min.", "Our DFT code, r²SCAN relaxation in a fixed cell, 4 runs (cell with vacuum): from 57 s (15 atoms, 81 k-points, 5 steps) to 1.7 min (30 atoms, 45 k-points, 10 steps) on 16 vCPUs (Intel Xeon), summing to 4.9 min.", "Our DFT code, r²SCAN single point, 4 runs: from 42 s (5 atoms, 2,548 k-points) to 69 s (5 atoms, 2,450 k-points) on 4 vCPUs (Intel Xeon), summing to 3.9 min.", "Our DFT code, r²SCAN single point, 4 runs: from 30 s (20 atoms, 196 k-points, cell with vacuum) to 1.7 min (30 atoms, 98 k-points, cell with vacuum) on 16 vCPUs, summing to 4.7 min.", "Together these used 3.5 vCPU-hours.", "These runs were for 4 cuts of its faces together."]}}